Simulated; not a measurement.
{"formula": "SrV4O8", "space_group": "C2/m", "property": "infrared spectrum", "method": {"name": "r²SCAN+U (U = 1 eV on V), from the harmonic vibrations at Γ and the Born charges, with those charges from Berry phases, and with the electronic permittivity in HSE06", "program": "dft", "known_error": "In our tests of r²SCAN on 200 measured infrared and Raman lines of 41 crystals, half of the frequencies were within 1.6% and nine in ten within 7%, soft ones worst, but no intensity was compared with a measurement; none of those tests was on a magnet."}, "notes": ["In our tests HSE06's electronic permittivity was 5% below the measured one in MnO, and 7 to 25% below PBEsol+U's in four oxides.", "By symmetry, the optical modes are 10Ag + 8Bg, seen in Raman spectra alone; and 7Au + 11Bu, seen in infrared spectra alone.", "Only a few kinds of bond are examined in naming a mode's motion, so it may also stretch others.", "The lines are at their harmonic, transverse frequencies, and a negative one is imaginary. Stability away from Γ wasn't calculated. Intensities are areas, averaged over directions and for a mole of the formula as it's written. A relative one has the largest as 100, and is null where symmetry forbids the line. Brackets give the direction of the field that is absorbed. Only the main shares of the kinetic energy are given.", "The remaining notes are on the crystal's structure and ground state.", "In our tests on oxides, the gap in r²SCAN with a U missed measured ones by 0.5 eV on average, and was about as often too wide as too narrow.", "r²SCAN+U can choose the wrong magnetic order, or give one to a crystal that really has none."], "caution": "Some of these results are doubtful; see the notes after them.", "structure": {"cell": {"a": 10.041, "b": 5.935, "c": 7.797, "beta": 130.36}, "sites": [["Sr", "2a", 0, 0, 0], ["V", "4h", 0, 0.2411, 0.5], ["V", "4i", 0.2768, 0, 0.5356], ["O", "4i", 0.0113, 0, 0.3363], ["O", "4i", 0.5048, 0, 0.6776], ["O", "8j", 0.2409, 0.2434, 0.326]], "relaxed_in": "r²SCAN+U (U = 1 eV on V)", "starting_structure": "a calculated one from the Alexandria database"}, "values": {"infrared_active_lines": 18, "strongest_line_cm-1": null, "as_calculated_for_the_unstable_structure": {"strongest_line_cm-1": 387, "its_intensity_km_per_mol": 2696, "total_intensity_km_per_mol": 15206, "highest_polar_longitudinal_frequency_cm-1": 755, "lines": [{"frequency_cm-1": -65, "symmetry": "Au (∥ b)", "relative_intensity": 98, "raman_active": false, "kinetic_energy": "V 55%, O 42%"}, {"frequency_cm-1": 72, "symmetry": "Bu (⊥ b)", "relative_intensity": 0, "raman_active": false, "kinetic_energy": "Sr 74%, V 19%"}, {"frequency_cm-1": 108, "symmetry": "Au (∥ b)", "relative_intensity": 0, "raman_active": false, "kinetic_energy": "Sr 76%, V 19%"}, {"frequency_cm-1": 145, "symmetry": "Bg", "relative_intensity": null, "raman_active": true, "kinetic_energy": "V 85%, O 15%"}, {"frequency_cm-1": 149, "symmetry": "Ag", "relative_intensity": null, "raman_active": true, "kinetic_energy": "V 85%, O 15%"}, {"frequency_cm-1": 155, "symmetry": "Bu (⊥ b)", "relative_intensity": 5, "raman_active": false, "kinetic_energy": "V 71%, Sr 21%"}, {"frequency_cm-1": 200, "symmetry": "Bg", "relative_intensity": null, "raman_active": true, "kinetic_energy": "V 78%, O 22%"}, {"frequency_cm-1": 209, "symmetry": "Bu (⊥ b)", "relative_intensity": 28, "raman_active": false, "kinetic_energy": "Sr 50%, V 31%, O 19%"}, {"frequency_cm-1": 228, "symmetry": "Ag", "relative_intensity": null, "raman_active": true, "kinetic_energy": "V 88%"}, {"frequency_cm-1": 249, "symmetry": "Bu (⊥ b)", "relative_intensity": 58, "raman_active": false, "kinetic_energy": "O 47%, V 42%"}, {"frequency_cm-1": 262, "symmetry": "Ag", "relative_intensity": null, "raman_active": true, "kinetic_energy": "V 58%, O 42%"}, {"frequency_cm-1": 292, "symmetry": "Au (∥ b)", "relative_intensity": 26, "raman_active": false, "kinetic_energy": "O 68%, V 32%"}, {"frequency_cm-1": 339, "symmetry": "Bg", "relative_intensity": null, "raman_active": true, "kinetic_energy": "O 90%", "motion": "stretches V–O"}, {"frequency_cm-1": 348, "symmetry": "Bg", "relative_intensity": null, "raman_active": true, "kinetic_energy": "V 51%, O 49%"}, {"frequency_cm-1": 359, "symmetry": "Bu (⊥ b)", "relative_intensity": 0, "raman_active": false, "kinetic_energy": "O 95%", "motion": "stretches V–O"}, {"frequency_cm-1": 363, "symmetry": "Bu (⊥ b)", "relative_intensity": 55, "raman_active": false, "kinetic_energy": "O 64%, V 35%", "motion": "stretches V–O"}, {"frequency_cm-1": 370, "symmetry": "Ag", "relative_intensity": null, "raman_active": true, "kinetic_energy": "O 99%"}, {"frequency_cm-1": 382, "symmetry": "Ag", "relative_intensity": null, "raman_active": true, "kinetic_energy": "O 97%"}, {"frequency_cm-1": 383, "symmetry": "Au (∥ b)", "relative_intensity": 5, "raman_active": false, "kinetic_energy": "O 97%", "motion": "stretches V–O"}, {"frequency_cm-1": 387, "symmetry": "Au (∥ b)", "relative_intensity": 100, "raman_active": false, "kinetic_energy": "O 69%, V 30%", "motion": "stretches V–O"}, {"frequency_cm-1": 397, "symmetry": "Bg", "relative_intensity": null, "raman_active": true, "kinetic_energy": "O 85%, V 15%", "motion": "stretches V–O"}, {"frequency_cm-1": 447, "symmetry": "Bg", "relative_intensity": null, "raman_active": true, "kinetic_energy": "O 90%", "motion": "stretches V–O"}, {"frequency_cm-1": 460, "symmetry": "Bu (⊥ b)", "relative_intensity": 56, "raman_active": false, "kinetic_energy": "O 90%", "motion": "stretches V–O"}, {"frequency_cm-1": 473, "symmetry": "Ag", "relative_intensity": null, "raman_active": true, "kinetic_energy": "O 85%, V 15%"}, {"frequency_cm-1": 478, "symmetry": "Au (∥ b)", "relative_intensity": 38, "raman_active": false, "kinetic_energy": "O 88%", "motion": "stretches V–O"}, {"frequency_cm-1": 485, "symmetry": "Ag", "relative_intensity": null, "raman_active": true, "kinetic_energy": "O 88%", "motion": "stretches V–O"}, {"frequency_cm-1": 492, "symmetry": "Bu (⊥ b)", "relative_intensity": 32, "raman_active": false, "kinetic_energy": "O 82%, V 18%", "motion": "stretches V–O"}, {"frequency_cm-1": 497, "symmetry": "Bg", "relative_intensity": null, "raman_active": true, "kinetic_energy": "O 85%, V 15%", "motion": "stretches V–O"}, {"frequency_cm-1": 537, "symmetry": "Bg", "relative_intensity": null, "raman_active": true, "kinetic_energy": "O 64%, V 36%", "motion": "stretches V–O"}, {"frequency_cm-1": 541, "symmetry": "Bu (⊥ b)", "relative_intensity": 19, "raman_active": false, "kinetic_energy": "O 73%, V 27%", "motion": "stretches V–O"}, {"frequency_cm-1": 547, "symmetry": "Ag", "relative_intensity": null, "raman_active": true, "kinetic_energy": "O 96%", "motion": "stretches V–O"}, {"frequency_cm-1": 564, "symmetry": "Bu (⊥ b)", "relative_intensity": 22, "raman_active": false, "kinetic_energy": "O 81%, V 19%", "motion": "stretches V–O"}, {"frequency_cm-1": 565, "symmetry": "Au (∥ b)", "relative_intensity": 0, "raman_active": false, "kinetic_energy": "O 100%"}, {"frequency_cm-1": 614, "symmetry": "Ag", "relative_intensity": null, "raman_active": true, "kinetic_energy": "O 98%"}, {"frequency_cm-1": 657, "symmetry": "Ag", "relative_intensity": null, "raman_active": true, "kinetic_energy": "O 69%, V 31%", "motion": "stretches V–O"}, {"frequency_cm-1": 663, "symmetry": "Bu (⊥ b)", "relative_intensity": 21, "raman_active": false, "kinetic_energy": "O 72%, V 28%", "motion": "stretches V–O"}]}}, "ground_state": {"method": "r²SCAN+U", "program": "dft", "energy_above_hull_meV_per_atom": 86, "magnetic_order": "ferromagnetic", "kind_of_order_is_decided_in_this_method": false}, "notes_on_the_results": {"notes": ["The second strongest line, at 65i cm⁻¹, is 98% as strong as the strongest, so a small error could make them change places. No line or strength counts as a value, since the structure is unstable.", "The Born charges, as means over directions and each element's atoms, are 2.80 for Sr, 3.99 for V and −2.34 for O. A line's dipole needn't follow from the mean Born charges, since their principal values run from 1.94 to 4.10 for Sr, from 1.16 to 8.15 for V and from −3.83 to −0.89 for O.", "An imaginary frequency means that in r²SCAN+U the crystal would distort along that vibration. Moving the atoms along the vibration at 65i cm⁻¹ would lower the space group to C2.", "The remaining notes are on the crystal's structure and ground state.", "The magnetic order is undecided, since the lowest states are too close to rank with confidence."]}, "run_times": {"this_property": ["r²SCAN+U finite-difference Γ-point phonons with their ground state (13 atoms, 245 k-points, spin-polarised): 17 min on 16 vCPUs (Intel Xeon).", "r²SCAN+U single point with Berry-phase polarisation, 24 runs (13 atoms, 7×7×7 k-mesh, spin-polarised): 33 s to 2.7 min each on 16 vCPUs, summing to 28 min.", "HSE06 single point (13 atoms, 45 k-points, spin-polarised): 2.3 min on 16 vCPUs (AMD EPYC).", "HSE06 DFPT permittivity and Born charges with their ground state (13 atoms, 45 k-points, further k-points of its own for the field's response, spin-polarised): 5.7 min on 32 vCPUs (Intel Xeon).", "Together these used 16 vCPU-hours."]}}